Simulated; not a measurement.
{"formula": "SnGeSe4", "space_group": "P-42c", "property": "band gap", "method": {"name": "HSE06, without phonons or spin–orbit coupling, but for the values that name the coupling", "program": "dft", "known_error": "In our tests on 150 semiconductors to which it gave 1 to 4 eV, HSE06 missed the measured gap by 0.3 eV on average, and was up to about 1 eV too narrow in ionic ones."}, "notes": ["The change that spin–orbit coupling makes to the gap is from HSE06 made self-consistent with it.", "In our tests on 16 gaps under 4 eV, HSE06 with the coupling was 0.2 eV narrower than measured on average, and it can be 1 eV narrower in an ionic crystal."], "structure": {"cell": {"a": 5.866, "c": 9.937}, "sites": [["Sn", "2e", 0, 0, 0], ["Ge", "2b", 0.5, 0, 0.25], ["Se", "8n", 0.2611, 0.2757, 0.6258]], "relaxed_in": "r²SCAN+rVV10", "starting_structure": "a calculated one from the Alexandria database"}, "values": {"band_gap_eV": 1.31, "gap_type": "direct", "valence_top_at": "Γ", "conduction_bottom_at": "Γ", "least_direct_gap_eV": 1.31, "band_gap_with_spin_orbit_eV": 1.25, "least_direct_gap_with_spin_orbit_eV": 1.25}, "ground_state": {"method": "r²SCAN+rVV10", "program": "dft", "energy_above_hull_meV_per_atom": 39, "band_gap_eV": 0.81, "band_gap_with_spin_orbit_eV": 0.77, "magnetic_order": "none"}, "run_times": {"this_property": ["HSE06 single point with band energies (12 atoms, 75 k-points, bands at 5 k-points): 58 s on 16 vCPUs (AMD EPYC).", "HSE06 single point (12 atoms, 18 k-points): 17 s on 16 vCPUs (AMD EPYC).", "HSE06+SOC single point (12 atoms, 18 k-points): 88 s on 16 vCPUs (AMD EPYC).", "Together these used 43 vCPU-minutes."]}}